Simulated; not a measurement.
{"formula": "ReOF2", "space_group": "C2/m", "property": "one free layer's structure and bands, and the energy to peel it off the crystal", "method": {"name": "r²SCAN+rVV10", "program": "dft", "known_error": "In our tests its exfoliation energies lay within the wide scatter of measurements for three crystals and 35% under the one measurement for a fourth, and of gapless layers only graphene has been compared, whose work function it put 0.3 eV too low."}, "notes": ["The layer's values leave out spin–orbit coupling.", "The shortest contact between the crystal's layers is F–F.", "The layer was relaxed with about 14 Å of vacuum between its images, keeping its symmetry, and wasn't tested for distortions or unstable vibrations. Its cell is converged to about 0.3% by its stress, with any steps made between relaxations in fixed cells.", "The space group and the ground state are the bulk crystal's, as are the sizes of the errors in the later notes, though their warnings about the method hold for the layer too."], "structure": {"free_layer": {"layer_group_in_its_standard_setting": "p2/m11", "cell": {"a": 3.705, "b": 5.445, "gamma": 90.0}, "columns": ["element", "x", "y", "height_Å"], "atoms": [["Re", 0.0, 0.1884, -0.501], ["Re", 0.0, 0.8116, 0.501], ["O", 0.5, 0.2243, -0.55], ["O", 0.5, 0.7757, 0.55], ["F", 0.0, 0.0958, -2.283], ["F", 0.0, 0.6127, -1.121], ["F", 0.0, 0.3873, 1.121], ["F", 0.0, 0.9042, 2.283]], "relaxed_in": "r²SCAN+rVV10"}, "bulk_crystal": {"cell": {"a": 12.432, "b": 3.705, "c": 5.434, "beta": 119.64}, "sites": [["Re", "4i", 0.0471, 0, 0.365], ["O", "4i", 0.4483, 0, 0.6638], ["F", "4i", 0.1026, 0, 0.0029], ["F", "4i", 0.2119, 0, 0.6501]], "relaxed_in": "r²SCAN+rVV10", "starting_structure": "a calculated one from the Open Quantum Materials Database"}}, "values": {"exfoliation_energy_meV_per_Å2": 18.0, "exfoliation_energy_meV_per_atom": 45, "layer_band_gap_eV": 0.0, "layer_states_at_fermi_level_per_eV_per_atom": 0.15, "layer_work_function_eV": 7.17, "layer_magnetic_order": "none", "layer_thickness_between_outermost_nuclei_Å": 4.57, "layer_strain_when_freed_percent": {"least": 0.0, "greatest": 0.2}, "layer_spacing_in_the_crystal_Å": 5.4, "shortest_contact_between_layers_Å": 2.83}, "ground_state": {"method": "r²SCAN+rVV10", "program": "dft", "energy_above_hull_meV_per_atom": 61, "magnetic_order": "none"}, "run_times": {"this_property": ["r²SCAN+rVV10 single point, 10 runs (8 atoms): from 7 s (150 k-points, cell with vacuum) to 33 s (1,800 k-points) on 16 vCPUs (AMD EPYC), summing to 2.7 min.", "r²SCAN+rVV10 relaxation in a fixed cell, 4 runs (8 atoms, 150 k-points, cell with vacuum): from 11 s (5 steps) to 15 s (6 steps) on 16 vCPUs (AMD EPYC), summing to 49 s.", "r²SCAN+rVV10 single point with band energies (8 atoms, 150 k-points, bands at 188 k-points, cell with vacuum): 13 s on 16 vCPUs (AMD EPYC).", "Together these used 59 vCPU-minutes."]}}